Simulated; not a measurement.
{"formula": "Mg17IrZn11", "space_group": "Cm", "property": "plasma frequency and Fermi velocity", "method": {"name": "r²SCAN", "program": "The DFT code and BoltzTraP2 26.3.1", "known_error": "In our tests on 28 metals, its plasma frequencies missed the measured ones by 13% in the median and were mostly too high, most of all in the magnets Fe and FeSn, at 1.7 and 2.6 times the measured."}, "notes": ["BoltzTraP2 interpolated the bands from 7230 irreducible k-points. The sums over the Fermi surface are at 300 K, without spin–orbit coupling. The plasma frequency is Drude's, unscreened. All electrons are taken to have one mean free path λ, which isn't calculated. Correlations that make electrons heavier are left out."], "values": {"plasma_frequency_eV": 4.0, "rms_fermi_velocity_1e5_m_per_s": 6.15, "resistivity_times_mean_free_path_1e-16_ohm_m2": 19.9, "lowest_plasma_frequency_eV": 3.9, "highest_plasma_frequency_eV": 4.15, "resistivity_times_mean_free_path_along_best_axis_1e-16_ohm_m2": 18.3, "resistivity_times_mean_free_path_along_worst_axis_1e-16_ohm_m2": 21.2}, "structure": {"cell": {"a": 10.13, "b": 14.281, "c": 8.76, "beta": 124.81}, "sites": [["Mg", "2a", 0, 0, 0], ["Mg", "2a", 0.0167, 0, 0.6587], ["Mg", "2a", 0.3423, 0, 0.3487], ["Mg", "2a", 0.338, 0, 0.7231], ["Mg", "2a", 0.6117, 0, 0.3026], ["Mg", "4b", 0.0183, 0.3001, 0.3186], ["Mg", "4b", 0.0549, 0.3642, 0.0092], ["Mg", "4b", 0.214, 0.1994, 0.6907], ["Mg", "4b", 0.333, 0.3332, 0.0026], ["Mg", "4b", 0.3499, 0.3374, 0.4173], ["Mg", "4b", 0.4717, 0.1515, 0.6252], ["Ir", "2a", 0.6533, 0, 0.8381], ["Zn", "2a", 0.8236, 0, 0.191], ["Zn", "4b", 0.0096, 0.1842, 0.8235], ["Zn", "4b", 0.099, 0.0928, 0.3764], ["Zn", "4b", 0.1858, 0.1825, 0.1919], ["Zn", "4b", 0.283, 0.0903, 1.0086], ["Zn", "4b", 0.2418, 0.408, 0.6487]], "relaxed_in": "r²SCAN", "starting_structure": "a calculated one from the Alexandria database"}, "ground_state": {"method": "r²SCAN", "program": "dft", "energy_above_hull_meV_per_atom": 33, "magnetic_order": "none"}, "notes_on_the_results": {"notes": ["The plasma frequency is 4.15 eV at 3° from c, 3.94 along b and 3.90 at 3° from the normal to the bc plane, with a root mean square of 4.00. On their own k-mesh, these sums have 0.29 states per eV and atom at the Fermi level.", "The resistivity times λ is 18.3 × 10⁻¹⁶ Ω m² at 5° from c, 20.5 along b and 21.2 at 5° from the normal to the bc plane, with a harmonic mean of 19.9."]}, "run_times": {"this_property": ["r²SCAN single point with band energies, 19 runs (29 atoms, 96 k-points): from 27 s (bands at 54 k-points) to 8.8 min (bands at 1,033 k-points) on 16 vCPUs, summing to 89 min.", "BoltzTraP2, band interpolation and Boltzmann transport, 5 runs (29 atoms): from 3 s (14 bands, 54 irreducible k-points) to 27 s (16 bands, 2,373 irreducible k-points) on 4 vCPUs (AMD EPYC), summing to 45 s.", "BoltzTraP2, band interpolation and Boltzmann transport (29 atoms, 16 bands, 7,230 irreducible k-points): 2.4 min on 32 vCPUs (Intel Xeon).", "Together these used 25 vCPU-hours."]}}